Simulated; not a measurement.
{"formula": "RhIn2", "space_group": "P4/mmm", "property": "surface energy and work function", "of": {"face": "(1 0 0)", "terminations": ["In, with RhIn at 2.29 Å beneath it as cut", "RhIn, with In at 2.29 Å beneath it as cut"]}, "method": {"name": "r²SCAN on a slab", "program": "dft", "known_error": "In our r²SCAN tests, work functions were 0.2 eV too low on average and up to 0.7 (37 faces of 16 crystals), and five elements' mean surface energies within 21% of measurement; compounds' are untested."}, "notes": ["The surface stress is rough: in our test on one face of a metal, it went from 0.8 to 1.9 N/m with the mesh and the thickness.", "The cut breaks 14.5 In–In (3.24 Å) and 14.5 Rh–In (2.74 Å) bonds per nm², for the two new faces together.", "The slab's two sides differ, so its energy and stress are their means, and any pair of numbers is in the order of the terminations.", "The slab is bare and stoichiometric. A learned potential (PET-OMat) chose its cut and starting positions, from which r²SCAN relaxed it, with its middle held. A reconstruction may have been missed, and no other thickness was tried."], "structure": {"cell": {"a": 4.588, "c": 3.008}, "sites": [["Rh", "1a", 0, 0, 0], ["In", "2e", 0, 0.5, 0.5]], "relaxed_in": "r²SCAN", "starting_structure": "a calculated one, made by putting other elements into a structure from the Materials Project or the Crystallography Open Database and relaxing it with the learned potential PET-OMat", "slab": {"atoms": 18, "thickness_A": 13.8, "surface_cell": {"a": 5.49, "b": 5.49, "gamma": 66.5}}}, "values": {"mean_surface_energy_J_per_m2": 0.84, "work_function_eV": [4.33, 4.34], "mean_tensile_surface_stress_averaged_over_directions_N_per_m": 2.3, "outer_atoms_move_out_from_slab_middle_A": [{"In": -0.02}, {"In": 0.25, "Rh": -0.12}]}, "ground_state": {"method": "r²SCAN", "program": "dft", "energy_above_hull_meV_per_atom": 17, "magnetic_order": "none"}, "notes_on_the_results": {"notes": ["Relaxing doubles the face's cell.", "Another cut of this face gives 0.87 J/m².", "The remaining notes are on the crystal's structure and ground state.", "The crystal's relaxation began in space group I4/mcm with 6 atoms in the primitive cell, and ended within 0.03 Å of the higher symmetry of space group P4/mmm."]}, "run_times": {"this_property": ["The learned potential PET-OMat, first guess at the structure, which DFT may not use (3 atoms): 6 s on 4 vCPUs (Intel Xeon).", "The learned potential PET-OMat, screening and relaxations of candidate slabs, 3 runs (at most 112 atoms): from 44 s (1 face) to 2.0 min (13 faces) on 16 vCPUs, summing to 3.5 min.", "r²SCAN relaxation in a fixed cell, 5 runs (cell with vacuum): from 14 s (15 atoms, 72 k-points, 4 steps) to 53 s (18 atoms, 48 k-points, 4 steps) on 16 vCPUs, summing to 2.5 min.", "r²SCAN single point, 5 runs (cell with vacuum): from 14 s (18 atoms, 100 k-points) to 60 s (15 atoms, 162 k-points) on 16 vCPUs, summing to 3.0 min.", "r²SCAN single point, 4 runs: from 31 s (3 atoms, 3,000 k-points) to 35 s (6 atoms, 1,620 k-points) on 4 vCPUs (Intel Xeon), summing to 2.2 min.", "Together these used 2.6 vCPU-hours.", "These runs were for 5 cuts of its faces together."]}}